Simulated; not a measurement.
{"formula": "Y3RuO6", "space_group": "R-3", "property": "lattice thermal conductivity", "of": {"temperature_K": 600}, "method": {"name": "the phonons' Boltzmann equation with three-phonon, four-phonon and isotope scattering but none by spins, and wave-like tunnelling between branches, on forces from r²SCAN", "program": "The DFT code, phono3py 4.13 and FourPhonon 1.3, with our own scripts for the force constants", "known_error": "In our test of r²SCAN near 300 K on 44 crystals that are bonded in three dimensions, it lay typically 13% above single crystals' measured values and 50% above polycrystals', and one in ten was off by a factor of 2. None of those was a metal or a magnet, or held hydrogen."}, "notes": ["The crystal is taken as perfectly ordered, and any mixing of its elements on one kind of site, as in a solid solution, would usually lower the conductivity, and greatly if their masses differ widely.", "The conductivity is a mean over directions, for the perfect lattice as it is at 0 K, whether or not that survives to this temperature.", "The force constants were fitted to the forces in 70 randomly displaced supercells, with Born charges found by perturbation theory with PBEsol+U, on the crystal as relaxed in that, with a U of 3.5 eV on Ru.", "The forces are those of the ferromagnetic state that was calculated, at 0 K. Heat that the spins carry is left out, and so is their scattering of phonons. That scattering would lower the lattice's part, above all where the spins are disordered. In our test at 300 K, MnF₂, MnO and MnTe, and NiO and Fe₂O₃ with a U, came out at 0.7 to 1.4 times their measured conductivities, but Cr₂O₃ at 3.4 times.", "The strongest bonds set the cubic forces' share, which says little of a loosely held atom.", "The carriers' medians are weighted by the heat that each mode carries, and that of the free path needn't be the product of the other two. These medians follow whichever modes still carry the heat, so more scattering can raise them.", "Branches are counted from the lowest at each wavevector.", "The phonons' mesh has 375 wavevectors, and a listed mode's share of the heat is that of all its equivalent wavevectors together. The modes nearest Γ also stand for the longer waves that the mesh misses, so their shares, and those of the lowest frequencies, depend on the mesh.", "Tunnelling between branches is in the conductivity, and is left out of the shares of the heat and of the medians.", "An element's sites are numbered in the order in which the structure lists them.", "The heat capacity and the diffusivity too are the vibrations' alone.", "Wavevectors q are in the reciprocal axes of the conventional cell.", "The remaining notes are on the crystal's structure and ground state.", "r²SCAN can choose the wrong magnetic order, or give one to a crystal that really has none."], "caution": "The crystal's structure or ground state is in some doubt; see the notes after the results.", "structure": {"cell": {"a": 9.752, "c": 9.482}, "sites": [["Y", "18f", 0.0478, 0.2676, 0.1671], ["Ru", "3a", 0, 0, 0], ["Ru", "3b", 0, 0, 0.5], ["O", "18f", 0.032, 0.209, 0.9034], ["O", "18f", 0.0433, 0.2003, 0.3961]], "relaxed_in": "r²SCAN", "starting_structure": "a calculated one from the Alexandria database"}, "values": {"conductivity_W_per_m_K": 3.8, "conductivity_by_axis_W_per_m_K": {"a": 4.2, "b": 4.2, "c": 3.1}, "isotopically_pure_conductivity_W_per_m_K": 3.8, "conductivity_in_100_nm_grains_W_per_m_K": 2.9, "conductivity_by_axis_within_one_100_nm_grain_W_per_m_K": {"a": 3.2, "b": 3.2, "c": 2.3}, "frequency_below_which_heat_is_carried_in_100_nm_grains_cm-1": {"50%": 77, "90%": 203}, "percent_of_heat_by_the_lowest_three_branches_in_100_nm_grains": 73, "lattice_thermal_diffusivity_mm2_per_s": 1.3, "isochoric_heat_capacity_MJ_per_m3_K": 2.99, "heat_carriers": {"median_free_path_nm": 28, "median_speed_km_per_s": 3.6, "median_lifetime_ps": 6.6, "percent_of_heat_capacity_that_carries_half_the_heat": 0.42}, "frequency_below_which_heat_is_carried_cm-1": {"50%": 66, "90%": 183}, "percent_of_heat_by_frequency_cm-1": {"0 to 50": 29, "50 to 75": 32, "75 to 100": 14, "100 to 125": 8, "125 to 150": 3, "150 to 175": 3, "175 to 200": 4, "200 to 225": 2, "225 to 250": 1, "over 250": 5}, "percent_of_heat_by_branch": {"1": 23, "2": 31, "3": 26, "4": 2, "5": 1, "6": 1, "7 to 60": 16}, "modes_that_carry_the_most_heat": [{"branch": 3, "at": "q = (1/5, 0, 0)", "equivalent_wavevectors": 6, "frequency_cm-1": 58, "speed_km_per_s": 7.2, "lifetime_ps": 12, "percent_of_heat": 8.9}, {"branch": 2, "at": "q = (1/5, 0, 0)", "equivalent_wavevectors": 6, "frequency_cm-1": 33, "speed_km_per_s": 4.0, "lifetime_ps": 30, "percent_of_heat": 7.1}, {"branch": 1, "at": "q = (1/5, 0, 0)", "equivalent_wavevectors": 6, "frequency_cm-1": 29, "speed_km_per_s": 3.6, "lifetime_ps": 24, "percent_of_heat": 4.5}, {"branch": 3, "at": "q = (0, 1/5, 1/5)", "equivalent_wavevectors": 6, "frequency_cm-1": 72, "speed_km_per_s": 6.6, "lifetime_ps": 7.5, "percent_of_heat": 4.1}, {"branch": 2, "at": "q = (1/5, 0, 1/5)", "equivalent_wavevectors": 6, "frequency_cm-1": 40, "speed_km_per_s": 3.8, "lifetime_ps": 19, "percent_of_heat": 3.4}, {"branch": 3, "at": "q = (1/5, 0, 1/5)", "equivalent_wavevectors": 6, "frequency_cm-1": 72, "speed_km_per_s": 6.6, "lifetime_ps": 6.2, "percent_of_heat": 3.4}, {"branch": 2, "at": "q = (0, 0, 1/5)", "equivalent_wavevectors": 2, "frequency_cm-1": 26, "speed_km_per_s": 3.7, "lifetime_ps": 49, "percent_of_heat": 3.2}, {"branch": 1, "at": "q = (0, 0, 1/5)", "equivalent_wavevectors": 2, "frequency_cm-1": 26, "speed_km_per_s": 3.7, "lifetime_ps": 49, "percent_of_heat": 3.2}], "heat_capacity_weighted_anharmonic_linewidth_percent_of_frequency": 3.7, "cubic_forces_at_classical_thermal_displacements_percent_of_harmonic": 19, "four_phonon_percent_of_heat_carrying_phonons_scattering": 7, "tunnelling_percent_of_conductivity": 18}, "ground_state": {"method": "r²SCAN", "program": "dft", "energy_above_hull_meV_per_atom": 61, "magnetic_order": "ferromagnetic", "kind_of_order_is_decided_in_this_method": false}, "notes_on_the_results": {"notes": ["The conductivity would be 6% higher without four-phonon scattering, and unchanged in the relaxation-time approximation.", "Our own correction for the longest sound waves, which phono3py's mesh samples poorly, gives 15% of the conductivity.", "The grains' walls are taken to scatter every phonon. The conductivity in grains includes 0.68 W/(m K) of tunnelling, which was calculated again with the walls' scattering added to the modes' widths. The values by axis within one grain include tunnelling.", "Tunnelling isn't calculated again for the mean values without four-phonon scattering and with one isotope of each element, but is held at 0.68 W/(m K).", "By the fitted force constants, the lowest optical mode at Γ is 127 cm⁻¹, moving the atoms mostly perpendicular to c, with 78% of its kinetic energy on Y and 13% on Ru; and the lowest mode of the waves that double the cell, at q = (1/2, 0, 1/2), is 86 cm⁻¹, with 61% of its kinetic energy on Y, 20% on Ru (20% on Ru2) and 19% on O (14% on O2). A mode can be low because its atoms are heavy, so these shares needn't show which atom is held most loosely.", "A separate calculation of its harmonic spectrum, by frozen waves, found no imaginary mode at its own wavevectors.", "The remaining notes are on the crystal's structure and ground state.", "The magnetic order is undecided, since the lowest states are too close to rank with confidence.", "The gap depends on the order: in r²SCAN and on the same k-points, another state, with opposed spins and no net moment, has a gap that is 0.08 eV wider.", "Without a U, the gap in r²SCAN of a compound with moments on an open d shell can be several times too narrow.", "The ground state leaves out spin–orbit coupling, which is strong on Ru, and can change or remove the moments, and with them the order and any gap."]}, "run_times": {"this_property": ["Drawing of randomly displaced supercells: 2 s on 4 vCPUs (AMD EPYC).", "r²SCAN single point, 14 runs (spin-polarised): from 26 s (60 atoms, 2×2×2 k-mesh) to 3.1 min (100 atoms, 12 k-points) on 16 vCPUs, summing to 16 min.", "r²SCAN single point, 55 runs (spin-polarised): from 62 s (60 atoms, 2×2×2 k-mesh) to 11 min (100 atoms, 2×2×2 k-mesh) on 4 vCPUs, summing to 3.6 h.", "r²SCAN single point, 5 runs (spin-polarised): from 4 s (80 atoms, 2×2×2 k-mesh) to 6 s (100 atoms, 12 k-points) on one H100 GPU, summing to 25 s.", "PBEsol+U single point, 5 runs (20 atoms, spin-polarised): from 12 s (54 k-points) to 36 s (160 k-points) on 4 vCPUs, summing to 1.8 min.", "PBEsol+U search for the lowest filling of the orbitals, 2 runs (20 atoms, 3×3×3 k-mesh, spin-polarised, light settings): 4 to 44 s each on 4 vCPUs (AMD EPYC 9R45).", "PBEsol+U relaxation (20 atoms, 54 k-points, spin-polarised, 6 steps): 80 s on 4 vCPUs (AMD EPYC 7R43).", "PBEsol+U single point with band energies, 3 runs (20 atoms, 160 k-points, spin-polarised): from 46 s (bands at 25 k-points) to 2.0 min (bands at 15 k-points) on 4 vCPUs, summing to 4.2 min.", "PBEsol+U DFPT permittivity and Born charges with their ground state (20 atoms, 81 k-points, 200-point k-mesh for the field's response in a reduced basis, spin-polarised): 3.1 min on one H100 GPU.", "phono3py and FourPhonon, phonon Boltzmann transport with three-phonon scattering and randomly sampled four-phonon processes, after a fit of force constants to given forces (20 atoms, 375 three-phonon q-points): 3.5 min on 16 vCPUs (AMD EPYC).", "Together these used 20 vCPU-hours and 3.5 min of an H100."]}}